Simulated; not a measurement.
{"formula": "RbPaO2S", "space_group": "P4mm", "property": "spin–orbit splittings at the band edges", "method": {"name": "r²SCAN with spin–orbit coupling", "program": "dft", "known_error": "In our tests on 11 semiconductors with no atom heavier than tellurium, r²SCAN's split-off energies were typically 5% under the measured ones (in Carrier and Wei, arXiv:cond-mat/0403409), while its gaps are usually too narrow, and its spin splittings have had only one test against measurement (Sakano et al., arXiv:1205.3005)."}, "notes": ["The bands, and so the gap, were made self-consistent with spin–orbit coupling, with no atom moved.", "The remaining notes are on the crystal's structure and ground state.", "Few compounds of Pa have been made, so a missing competing phase is likelier than usual.", "Where empty 5f levels set the gap, that in r²SCAN can be far narrower than a hybrid functional's, and we haven't tested it against measurement.", "With spin–orbit coupling a gap in r²SCAN is usually too narrow, so it needn't be nearer the real one than the gap without."], "caution": "Some of these results are doubtful; see the notes after them.", "values": {"r²SCAN_gap_without_the_coupling_eV": 2.38, "r²SCAN_gap_with_the_coupling_eV": 1.96, "valence_top_at": "Γ", "conduction_bottom_at": "A", "valence_spin_splitting_meV": 0, "valence_spin_splitting_coefficient_α_eV_Å": "under 0.05", "conduction_spin_splitting_meV": 0, "conduction_spin_splitting_coefficient_α_eV_Å": "under 0.05"}, "structure": {"cell": {"a": 4.351, "c": 5.455}, "sites": [["Rb", "1a", 0, 0, 0], ["Pa", "1b", 0.5, 0.5, 0.4434], ["O", "2c", 0.5, 0, 0.4283], ["S", "1b", 0.5, 0.5, 0.9358]], "relaxed_in": "r²SCAN", "starting_structure": "a calculated one from the Alexandria database"}, "ground_state": {"method": "r²SCAN", "program": "dft", "energy_above_hull_meV_per_atom": 55, "magnetic_order": "none"}, "notes_on_the_results": {"notes": ["Without the coupling, the valence edge at Γ has three levels within 622 meV. With it, the second pair of levels there lies 224 meV lower than the first, and the third 777 meV lower. The closest fit to one threefold level has a split-off energy of 345 meV. That doesn't count as a value, since levels so far apart may be unrelated, and fit by chance.", "Without the coupling, the conduction edge isn't a threefold level that lies clear of the other bands, so it gets no split-off energy.", "Spins at the valence edge: the band's two branches lie within 1 meV of each other. Near Γ they have no splitting that is linear in k, or one with a coefficient under 0.05 eV Å.", "Spins at the conduction edge: the band's two branches lie within 1 meV of each other. Near A they have no splitting that is linear in k, or one with a coefficient under 0.05 eV Å. The fit gives about 0.045, which is too small to be resolved here."]}, "run_times": {"this_property": ["r²SCAN+SOC single point with band energies (5 atoms, 96 k-points, with a search for the band edges over many further k-points): 12 s on 16 vCPUs (Intel Xeon)."]}}